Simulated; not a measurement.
{"series": "Responses to fields and strains: ZrO2 with 2 X on cation sites and 2 H on anion sites, in a cell of 32 formula units, stress-free", "what_changes": "the element X", "about": "These values are gathered from the members' own records, and the series may have further members that aren't given here. A pair of members is compared in the methods that have both. The methods disagree on it if two put it in opposite orders, each by more than any stated margin, and it's otherwise too close to tell if one is within that margin. Signs are counted likewise. A percentage is null where the mean size is within the margin. Agreement between methods doesn't show that they're right.", "quantities": [{"quantity": "the polar phase's mean static permittivity", "methods_and_checks": ["DFT, for one domain at 0 K, from structures that the learned potential PET-MAD proposed. Each functional has its own relaxations. Against measurements, the static permittivity of stress-free cells in r²SCAN+rVV10 had errors of −31 to +145% (8 values) in HfO2 and its alloys and −11 to +27% (6 values) in ZrO2 and its alloys."], "members": [{"member": "Al", "r²SCAN+rVV10": 25.1, "r²SCAN": 25.8, "PBEsol": 26.3, "LDA": 24.8, "HSE06": 24.8}, {"member": "Sc", "r²SCAN+rVV10": 24.4, "r²SCAN": 25.1, "PBEsol": 25.7, "LDA": 24.0, "HSE06": 24.1}, {"member": "Y", "r²SCAN+rVV10": 24.7, "r²SCAN": 25.5, "PBEsol": 25.9, "LDA": 24.3, "HSE06": 24.5}, {"member": "La", "r²SCAN+rVV10": 25.2, "r²SCAN": 26.0, "PBEsol": 26.5, "LDA": 24.7, "HSE06": 25.1}], "agreement": {"margin": 0.2, "all methods": {"on_each_member's_sign": {"agree": 4, "disagree": 0}, "on_each_pair's_order": {"agree": 4, "disagree": 0, "too_close_to_tell": 2}}, "r²SCAN against r²SCAN+rVV10": {"on_each_member's_sign": {"agree": 4, "disagree": 0}, "on_each_pair's_order": {"agree": 5, "disagree": 0, "too_close_to_tell": 1}, "mean_difference": 0.75, "mean_absolute_difference_as_percent_of_the_mean_size": 3.0, "mean_absolute_difference_in_changes_between_members_as_percent_of_their_mean_size": 14.3}, "PBEsol against r²SCAN+rVV10": {"on_each_member's_sign": {"agree": 4, "disagree": 0}, "on_each_pair's_order": {"agree": 4, "disagree": 0, "too_close_to_tell": 2}, "mean_difference": 1.25, "mean_absolute_difference_as_percent_of_the_mean_size": 5.0, "mean_absolute_difference_in_changes_between_members_as_percent_of_their_mean_size": 14.3}, "LDA against r²SCAN+rVV10": {"on_each_member's_sign": {"agree": 4, "disagree": 0}, "on_each_pair's_order": {"agree": 5, "disagree": 0, "too_close_to_tell": 1}, "mean_difference": -0.4, "mean_absolute_difference_as_percent_of_the_mean_size": 1.6, "mean_absolute_difference_in_changes_between_members_as_percent_of_their_mean_size": 21.4}, "HSE06 against r²SCAN+rVV10": {"on_each_member's_sign": {"agree": 4, "disagree": 0}, "on_each_pair's_order": {"agree": 5, "disagree": 0, "too_close_to_tell": 1}, "mean_difference": -0.225, "mean_absolute_difference_as_percent_of_the_mean_size": 0.9, "mean_absolute_difference_in_changes_between_members_as_percent_of_their_mean_size": 25.0}}}, {"quantity": "the polar phase's e33, in C/m²", "methods_and_checks": ["DFT, for one domain at 0 K, from structures that the learned potential PET-MAD proposed. Each functional has its own relaxations. Signs are for an axis along the polarisation, as counted from the fluorite structure. This quantity wasn't checked against measurements in HfO2 or ZrO2."], "members": [{"member": "Al", "r²SCAN+rVV10": -1.99, "r²SCAN": -1.79, "PBEsol": -1.93, "LDA": -2.2, "HSE06": -1.7}, {"member": "Sc", "r²SCAN+rVV10": -1.46, "r²SCAN": -1.29, "PBEsol": -1.39, "LDA": -1.61, "HSE06": -1.22}, {"member": "Y", "r²SCAN+rVV10": -1.55, "r²SCAN": -1.36, "PBEsol": -1.45, "LDA": -1.68, "HSE06": -1.26}, {"member": "La", "r²SCAN+rVV10": -1.67, "r²SCAN": -1.48, "PBEsol": -1.56, "LDA": -1.78, "HSE06": -1.4}], "agreement": {"margin": 0.015, "all methods": {"on_each_member's_sign": {"agree": 4, "disagree": 0}, "on_each_pair's_order": {"agree": 6, "disagree": 0}}, "r²SCAN against r²SCAN+rVV10": {"on_each_member's_sign": {"agree": 4, "disagree": 0}, "on_each_pair's_order": {"agree": 6, "disagree": 0}, "mean_difference": 0.187, "mean_absolute_difference_as_percent_of_the_mean_size": 11.2, "mean_absolute_difference_in_changes_between_members_as_percent_of_their_mean_size": 5.3}, "PBEsol against r²SCAN+rVV10": {"on_each_member's_sign": {"agree": 4, "disagree": 0}, "on_each_pair's_order": {"agree": 6, "disagree": 0}, "mean_difference": 0.085, "mean_absolute_difference_as_percent_of_the_mean_size": 5.1, "mean_absolute_difference_in_changes_between_members_as_percent_of_their_mean_size": 10.5}, "LDA against r²SCAN+rVV10": {"on_each_member's_sign": {"agree": 4, "disagree": 0}, "on_each_pair's_order": {"agree": 6, "disagree": 0}, "mean_difference": -0.15, "mean_absolute_difference_as_percent_of_the_mean_size": 9.0, "mean_absolute_difference_in_changes_between_members_as_percent_of_their_mean_size": 18.7}, "HSE06 against r²SCAN+rVV10": {"on_each_member's_sign": {"agree": 4, "disagree": 0}, "on_each_pair's_order": {"agree": 6, "disagree": 0}, "mean_difference": 0.273, "mean_absolute_difference_as_percent_of_the_mean_size": 16.3, "mean_absolute_difference_in_changes_between_members_as_percent_of_their_mean_size": 9.9}}}, {"quantity": "the polar phase's d33 with its plane clamped, in pm/V", "methods_and_checks": ["DFT, for one domain at 0 K, from structures that the learned potential PET-MAD proposed. Each functional has its own relaxations. Signs are for an axis along the polarisation, as counted from the fluorite structure. This quantity wasn't checked against measurements in HfO2 or ZrO2."], "members": [{"member": "Al", "r²SCAN+rVV10": -5.6, "r²SCAN": -4.95, "PBEsol": -5.66, "LDA": -6.37, "HSE06": -4.52}, {"member": "Sc", "r²SCAN+rVV10": -3.92, "r²SCAN": -3.42, "PBEsol": -3.85, "LDA": -4.32, "HSE06": -3.13}, {"member": "Y", "r²SCAN+rVV10": -4.26, "r²SCAN": -3.67, "PBEsol": -4.11, "LDA": -4.6, "HSE06": -3.29}, {"member": "La", "r²SCAN+rVV10": -4.84, "r²SCAN": -4.24, "PBEsol": -4.62, "LDA": -5.14, "HSE06": -3.84}], "agreement": {"margin": 0.05, "all methods": {"on_each_member's_sign": {"agree": 4, "disagree": 0}, "on_each_pair's_order": {"agree": 6, "disagree": 0}}, "r²SCAN against r²SCAN+rVV10": {"on_each_member's_sign": {"agree": 4, "disagree": 0}, "on_each_pair's_order": {"agree": 6, "disagree": 0}, "mean_difference": 0.585, "mean_absolute_difference_as_percent_of_the_mean_size": 12.6, "mean_absolute_difference_in_changes_between_members_as_percent_of_their_mean_size": 8.2}, "PBEsol against r²SCAN+rVV10": {"on_each_member's_sign": {"agree": 4, "disagree": 0}, "on_each_pair's_order": {"agree": 6, "disagree": 0}, "mean_difference": 0.095, "mean_absolute_difference_as_percent_of_the_mean_size": 2.7, "mean_absolute_difference_in_changes_between_members_as_percent_of_their_mean_size": 16.4}, "LDA against r²SCAN+rVV10": {"on_each_member's_sign": {"agree": 4, "disagree": 0}, "on_each_pair's_order": {"agree": 6, "disagree": 0}, "mean_difference": -0.453, "mean_absolute_difference_as_percent_of_the_mean_size": 9.7, "mean_absolute_difference_in_changes_between_members_as_percent_of_their_mean_size": 26.2}, "HSE06 against r²SCAN+rVV10": {"on_each_member's_sign": {"agree": 4, "disagree": 0}, "on_each_pair's_order": {"agree": 6, "disagree": 0}, "mean_difference": 0.96, "mean_absolute_difference_as_percent_of_the_mean_size": 20.6, "mean_absolute_difference_in_changes_between_members_as_percent_of_their_mean_size": 16.0}}}, {"quantity": "the tetragonal phase's mean static permittivity", "methods_and_checks": ["DFT, for one domain at 0 K, from structures that the learned potential PET-MAD proposed. Each functional has its own relaxations. Against measurements, the static permittivity of stress-free cells in r²SCAN+rVV10 had errors of −31 to +145% (8 values) in HfO2 and its alloys and −11 to +27% (6 values) in ZrO2 and its alloys."], "members": [{"member": "Al", "note": "In HSE06 the tetragonal cell has distorted with the cell's own period, and only 60% of the Hf and Zr that could have eight bonds keep them. That can halve its permittivity. The other methods are in a less distorted form.", "r²SCAN+rVV10": 40.4, "r²SCAN": 45.5, "PBEsol": 43.0, "LDA": 36.0, "HSE06": 35.5}, {"member": "Sc", "r²SCAN+rVV10": 45.1, "r²SCAN": 51.3, "PBEsol": 48.1, "LDA": 38.4, "HSE06": 47.9}, {"member": "Y", "r²SCAN+rVV10": 44.1, "r²SCAN": 51.9, "PBEsol": 46.5, "LDA": 36.9, "HSE06": 48.5}, {"member": "La", "r²SCAN+rVV10": 50.1, "r²SCAN": 62.4, "PBEsol": 52.8, "LDA": 40.0, "HSE06": 58.0}], "agreement": {"margin": 0.4, "all methods": {"on_each_member's_sign": {"agree": 4, "disagree": 0}, "on_each_pair's_order": {"agree": 5, "disagree": 1}}, "r²SCAN against r²SCAN+rVV10": {"on_each_member's_sign": {"agree": 4, "disagree": 0}, "on_each_pair's_order": {"agree": 5, "disagree": 1}, "mean_difference": 7.85, "mean_absolute_difference_as_percent_of_the_mean_size": 17.5, "mean_absolute_difference_in_changes_between_members_as_percent_of_their_mean_size": 77.1}, "PBEsol against r²SCAN+rVV10": {"on_each_member's_sign": {"agree": 4, "disagree": 0}, "on_each_pair's_order": {"agree": 6, "disagree": 0}, "mean_difference": 2.67, "mean_absolute_difference_as_percent_of_the_mean_size": 6.0, "mean_absolute_difference_in_changes_between_members_as_percent_of_their_mean_size": 6.3}, "LDA against r²SCAN+rVV10": {"on_each_member's_sign": {"agree": 4, "disagree": 0}, "on_each_pair's_order": {"agree": 6, "disagree": 0}, "mean_difference": -7.1, "mean_absolute_difference_as_percent_of_the_mean_size": 15.8, "mean_absolute_difference_in_changes_between_members_as_percent_of_their_mean_size": 58.5}, "HSE06 against r²SCAN+rVV10": {"on_each_member's_sign": {"agree": 4, "disagree": 0}, "on_each_pair's_order": {"agree": 5, "disagree": 1}, "mean_difference": 2.55, "mean_absolute_difference_as_percent_of_the_mean_size": 11.1, "mean_absolute_difference_in_changes_between_members_as_percent_of_their_mean_size": 132.9}}}, {"quantity": "the monoclinic phase's mean static permittivity", "methods_and_checks": ["DFT, for one domain at 0 K, from structures that the learned potential PET-MAD proposed. Each functional has its own relaxations. Against measurements, the static permittivity of stress-free cells in r²SCAN+rVV10 had errors of −31 to +145% (8 values) in HfO2 and its alloys and −11 to +27% (6 values) in ZrO2 and its alloys."], "members": [{"member": "Al", "r²SCAN+rVV10": 19.1, "r²SCAN": 19.4, "PBEsol": 19.9, "LDA": 18.9, "HSE06": 18.8}, {"member": "Sc", "r²SCAN+rVV10": 19.1, "r²SCAN": 19.5, "PBEsol": 19.9, "LDA": 18.8, "HSE06": 18.7}, {"member": "Y", "r²SCAN+rVV10": 19.1, "r²SCAN": 19.5, "PBEsol": 19.9, "LDA": 18.8, "HSE06": 18.8}, {"member": "La", "r²SCAN+rVV10": 20.5, "r²SCAN": 20.9, "PBEsol": 21.3, "LDA": 20.0, "HSE06": 20.0}], "agreement": {"margin": 0.2, "all methods": {"on_each_member's_sign": {"agree": 4, "disagree": 0}, "on_each_pair's_order": {"agree": 3, "disagree": 0, "too_close_to_tell": 3}}, "r²SCAN against r²SCAN+rVV10": {"on_each_member's_sign": {"agree": 4, "disagree": 0}, "on_each_pair's_order": {"agree": 3, "disagree": 0, "too_close_to_tell": 3}, "mean_difference": 0.375, "mean_absolute_difference_as_percent_of_the_mean_size": 1.9, "mean_absolute_difference_in_changes_between_members_as_percent_of_their_mean_size": 7.1}, "PBEsol against r²SCAN+rVV10": {"on_each_member's_sign": {"agree": 4, "disagree": 0}, "on_each_pair's_order": {"agree": 3, "disagree": 0, "too_close_to_tell": 3}, "mean_difference": 0.8, "mean_absolute_difference_as_percent_of_the_mean_size": 4.1, "mean_absolute_difference_in_changes_between_members_as_percent_of_their_mean_size": 0.0}, "LDA against r²SCAN+rVV10": {"on_each_member's_sign": {"agree": 4, "disagree": 0}, "on_each_pair's_order": {"agree": 3, "disagree": 0, "too_close_to_tell": 3}, "mean_difference": -0.325, "mean_absolute_difference_as_percent_of_the_mean_size": 1.7, "mean_absolute_difference_in_changes_between_members_as_percent_of_their_mean_size": 21.4}, "HSE06 against r²SCAN+rVV10": {"on_each_member's_sign": {"agree": 4, "disagree": 0}, "on_each_pair's_order": {"agree": 3, "disagree": 0, "too_close_to_tell": 3}, "mean_difference": -0.375, "mean_absolute_difference_as_percent_of_the_mean_size": 1.9, "mean_absolute_difference_in_changes_between_members_as_percent_of_their_mean_size": 16.7}}}]}